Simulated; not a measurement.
{"formula": "Hf2FeZn", "space_group": "P4/mmm", "property": "Bader charges", "method": {"name": "r²SCAN, with Bader's analysis of the density", "program": "our DFT code", "known_error": "In our tests on over 100 crystals, our DFT code's and VASP's mean charges of an element differed by 0.01 e in the median, and by about 0.3 e at most, in perchlorates, where our DFT code's match a calculation with all the electrons."}, "notes": ["A Bader charge is not an oxidation state: in a salt it's usually smaller, and in an alloy it also counts how the atoms share the space.", "Our own script averages the atoms' charges, and gives any maximum of the density on a bond between two like atoms of a non-metal or metalloid to those atoms.", "Electrons between the atoms, as in an electride, count as an atom's unless the density has a maximum there.", "The values leave out spin–orbit coupling.", "The remaining notes are on the crystal's structure and ground state.", "r²SCAN puts the magnetic metals Cr, Fe and Co too low in energy beside many of their compounds, so one that has been made can seem unstable, most of all where that element is among its competing phases.", "r²SCAN can give a metal moments that are too large, or that the real one lacks, and can choose the wrong order."], "structure": {"cell": {"a": 4.534, "c": 3.286}, "sites": [["Hf", "2e", 0, 0.5, 0.5], ["Fe", "1a", 0, 0, 0], ["Zn", "1c", 0.5, 0.5, 0]], "relaxed_in": "r²SCAN", "starting_structure": "a calculated one from the Alexandria database"}, "values": {"mean_charges_e": {"Hf": 1.21, "Fe": -1.28, "Zn": -1.14}, "mean_basin_volumes_Å3": {"Hf": 15.4, "Fe": 18.7, "Zn": 18.1}}, "ground_state": {"method": "r²SCAN", "program": "our DFT code", "energy_above_hull_meV_per_atom": 69, "magnetic_order": "ferrimagnetic"}, "run_times": {"this_property": ["Our DFT code, r²SCAN single point with Bader charges (4 atoms, 3,146 k-points, spin-polarised): 3.1 min on 4 vCPUs (Intel Xeon)."]}}